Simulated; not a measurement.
{"material": "amorphous Nb₅₃Ta₃₉Ge₈ oxide", "family": "optical oxide films and glasses", "design": {"base": "Nb", "second": "Ta", "second_percent": 39, "third": "Ge", "third_percent": 8, "fourth": null, "fourth_percent": 0}, "nominal_atomic_percent": {"Ge": 2.31, "Nb": 15.32, "O": 71.1, "Ta": 11.27}, "method": "One cell of this glass, which learned potentials quenched from the melt and DFT then relaxed. One cell's values scatter about the glass's. Springs kept the hot anions from pairing. So fast a quench leaves more disorder than a real glass has, and the composition may really crystallise or unmix. VASP then calculated the cells in r²SCAN+rVV10 at one k-point, without spin. A cell counts as relaxed if no force is over 0.15 eV/Å. A learned potential proposes how the ions follow a strain or a field, and directions in which it slides are pinned. That can leave one cell's modulus a fifth too high. The moduli are Voigt's averages, an upper bound. Neighbours are counted within 1.32 times the cation's usual distance to its three nearest anions, and their means are over the cations. The mean bond length averages each kind of bond's median. The formation energy is from the elements' crystals and molecules, whose runs had their own cutoff and k-meshes, with no correction. The electrons' responses are plain r²SCAN's. The spectrum is of independent electrons on a finer mesh, with the empty bands raised by HSE06's shift. Tauc's line is fitted where α is 30,000 to 200,000 per cm, and no gap is given where it ends well below the cells' lowest transitions. The index is at 633 nm, from ε∞ in a finite field, with that spectrum's dispersion.", "check_against_measurements": {"summary": "Against measurements on dense films and bulk glasses of oxides and oxynitrides, this method's mean error, and its root-mean-square error in a change, were: density 1% low and 5% (45 cases); Young's modulus 18% low and 21% (29 cases); index 1% high and 3% (34 cases); dielectric constant κ 3% low and 37% (76 cases); Tauc gap 13% low and 23% (31 cases, and 1 with no value). Over amorphous materials of all sorts, they were 1% high and 2% for 50 bond lengths, and 1% high and 13% for 53 coordination numbers. No formation energy or thermal conductivity was compared.", "properties": {"density": {"bar": "met", "least_change_taken_as_resolved": "12%"}, "Young's modulus": {"bar": "missed, with an error in a change of 21% (23% among films), against a bar of 11% and 64% for predicting no change", "least_change_taken_as_resolved": "26%"}, "refractive index": {"bar": "missed, with an error in a change of 4.1% among films, against a bar of 3.5% and 19% for predicting no change", "least_change_taken_as_resolved": "7%"}, "dielectric constant κ": {"bar": "missed, with an error in a change of 37% (45% among films), against a bar of 15% and 90% for predicting no change", "least_change_taken_as_resolved": "57%"}, "Tauc gap": {"bar": "missed, with an error in a change of 23%, against a bar of 9% and 39% for predicting no change", "least_change_taken_as_resolved": "26%"}, "mean bond length": {"bar": "missed, with an error in a change of 2.7% among films, against a bar of 2% and 22% for predicting no change", "least_change_taken_as_resolved": "4%"}, "mean coordination number": {"bar": "missed, with an error in a change of 13% (15% among films), against a bar of 10% and 69% for predicting no change", "least_change_taken_as_resolved": "17%"}}}, "atoms_in_the_cell": {"Ge": 2, "Nb": 15, "O": 69, "Ta": 11}, "density_g_per_cm3": 5.428, "youngs_modulus_gpa": 73.501, "mean_coordination": 5.464, "mean_bond_length_angstrom": 1.939, "formation_energy_ev_per_atom": -2.836, "bulk_modulus_gpa": 51.918, "shear_modulus_gpa": 29.074, "failures": [], "structure_from_the_learned_potential": {"cubic_cell_side_angstrom": 11.288, "positions_angstrom": {"Ge": [[6.076, 2.366, 10.335], [4.999, 7.93, 10.546]], "Nb": [[3.765, 1.985, 1.404], [6.842, 7.749, 7.796], [9.099, 9.139, 5.492], [1.076, 4.643, 10.304], [0.648, 9.945, 4.663], [7.539, 6.898, 1.602], [2.392, 8.089, 1.665], [7.191, 3.455, 2.1], [3.489, 4.559, 5.823], [0.794, 11.225, 0.819], [10.586, 6.788, 7.935], [9.891, 1.137, 8.941], [7.101, 10.352, 10.102], [1.534, 8.486, 9.855], [0.773, 6.812, 4.627]], "O": [[4.619, 4.361, 7.398], [1.933, 10.078, 1.633], [4.718, 4.608, 4.635], [9.351, 1.821, 7.203], [7.391, 3.433, 6.179], [11.176, 1.106, 10.489], [0.141, 6.129, 6.404], [10.496, 8.019, 4.811], [10.086, 1.812, 4.576], [1.17, 6.229, 9.34], [1.005, 7.925, 0.342], [3.309, 7.806, 11.018], [1.789, 0.099, 5.03], [2.237, 1.241, 0.116], [2.563, 6.354, 2.253], [11.288, 3.632, 2.716], [9.109, 7.6, 7.098], [5.384, 9.626, 10.46], [8.969, 0.562, 2.216], [7.816, 9.936, 0.571], [4.168, 8.762, 2.035], [7.64, 8.596, 9.275], [4.948, 1.101, 6.03], [7.005, 3.57, 11.285], [2.859, 8.456, 8.506], [7.995, 2.666, 3.634], [3.053, 6.361, 6.622], [7.167, 5.226, 2.541], [5.691, 10.158, 4.464], [1.938, 4.588, 0.632], [10.443, 10.366, 5.903], [8.502, 9.66, 3.857], [5.276, 8.612, 7.007], [1.515, 8.367, 3.552], [1.946, 5.136, 4.522], [0.239, 1.206, 2.044], [6.236, 2.647, 8.643], [7.435, 9.249, 6.469], [1.557, 8.634, 5.981], [7.421, 4.894, 9.129], [3.015, 0.916, 8.166], [4.119, 0.465, 2.088], [10.701, 4.331, 10.908], [10.532, 10.145, 0.595], [2.736, 3.1, 2.662], [9.039, 2.612, 9.742], [6.075, 7.284, 0.514], [0.085, 6.085, 3.162], [8.988, 7.994, 1.916], [6.82, 6.089, 6.942], [0.372, 0.848, 8.102], [10.942, 10.213, 3.168], [9.794, 5.461, 8.894], [8.884, 10.964, 9.231], [8.505, 5.833, 0.329], [5.476, 2.801, 2.061], [6.261, 10.89, 8.229], [11.252, 8.387, 8.798], [4.035, 7.859, 4.792], [2.737, 2.738, 5.916], [6.667, 7.612, 3.254], [7.451, 0.42, 5.713], [4.448, 2.435, 10.892], [3.76, 10.28, 6.41], [5.467, 7.117, 9.076], [1.556, 10.36, 10.135], [6.756, 0.823, 10.721], [9.004, 3.171, 1.355], [1.627, 3.117, 9.312]], "Ta": [[9.987, 2.16, 2.699], [5.173, 8.639, 3.604], [8.751, 4.411, 10.39], [8.431, 1.934, 5.584], [6.469, 4.252, 7.592], [3.308, 8.213, 6.665], [1.59, 4.587, 2.612], [1.646, 1.203, 9.465], [5.815, 10.627, 6.456], [9.179, 9.989, 1.924], [3.124, 0.915, 6.28]]}}, "structure_relaxed_by_dft": {"cubic_cell_side_angstrom": 11.233, "positions_angstrom": {"Ge": [[5.871, 2.378, 10.276], [4.983, 7.831, 10.416]], "Nb": [[3.609, 1.954, 1.514], [6.91, 7.74, 7.728], [9.156, 9.099, 5.442], [1.09, 4.548, 10.235], [0.702, 9.915, 4.531], [7.527, 6.873, 1.555], [2.425, 8.052, 1.678], [7.051, 3.437, 2.079], [3.464, 4.508, 5.775], [0.672, 11.158, 0.961], [10.513, 6.737, 7.978], [9.861, 1.068, 8.935], [7.008, 10.331, 10.048], [1.543, 8.373, 9.828], [1.039, 6.776, 4.858]], "O": [[4.527, 4.619, 7.388], [1.938, 9.998, 1.57], [4.73, 4.434, 4.623], [9.36, 1.765, 7.184], [7.365, 3.424, 6.21], [11.125, 1.031, 10.501], [0.105, 6.083, 6.433], [10.614, 8.046, 4.842], [10.075, 1.942, 4.534], [1.106, 6.147, 9.251], [1.02, 7.806, 0.361], [3.306, 7.68, 10.942], [1.833, 0.105, 4.966], [2.17, 1.129, 0.221], [2.635, 6.318, 2.313], [11.06, 3.802, 2.558], [9.081, 7.602, 7.077], [5.302, 9.554, 10.327], [8.963, 0.592, 2.132], [7.662, 9.881, 0.609], [4.203, 8.74, 1.951], [7.603, 8.542, 9.261], [4.928, 1.122, 6.002], [6.837, 3.562, 11.223], [2.879, 8.275, 8.435], [7.935, 2.674, 3.596], [2.783, 6.421, 6.241], [7.038, 5.217, 2.483], [5.716, 10.182, 4.397], [1.919, 4.607, 0.63], [10.425, 10.423, 5.744], [8.546, 9.611, 3.793], [5.315, 8.611, 6.979], [1.638, 8.374, 3.551], [1.898, 4.934, 4.538], [0.275, 1.338, 2.107], [5.961, 2.675, 8.574], [7.457, 9.23, 6.387], [1.601, 8.671, 5.953], [7.353, 4.8, 9.112], [3.059, 0.822, 8.175], [3.908, 0.473, 2.321], [10.656, 4.173, 10.801], [10.432, 10.041, 0.495], [2.579, 3.093, 2.696], [8.924, 2.505, 9.701], [6.07, 7.231, 0.455], [0.259, 6.166, 3.322], [9.013, 7.938, 1.838], [6.868, 6.075, 6.883], [0.41, 0.766, 8.119], [10.976, 10.223, 2.976], [9.672, 5.439, 8.924], [8.836, 10.852, 9.237], [8.498, 5.765, 0.346], [5.365, 2.722, 2.059], [6.279, 10.863, 8.17], [11.18, 8.35, 8.792], [4.161, 7.853, 4.76], [2.707, 2.731, 6.022], [6.72, 7.632, 3.213], [7.45, 0.452, 5.656], [4.259, 2.372, 10.88], [3.765, 10.219, 6.346], [5.474, 7.015, 8.957], [1.614, 10.23, 10.056], [6.627, 0.845, 10.641], [8.839, 3.18, 1.249], [1.659, 3.003, 9.319]], "Ta": [[9.9, 2.237, 2.654], [5.222, 8.659, 3.523], [8.682, 4.29, 10.41], [8.433, 1.979, 5.573], [6.386, 4.289, 7.577], [3.376, 8.244, 6.616], [1.494, 4.66, 2.594], [1.699, 1.061, 9.494], [5.854, 10.61, 6.381], [9.099, 9.937, 1.863], [3.11, 0.906, 6.283]]}}, "run_times": ["melt and quench on the learned potential PET-MAD-S 1.6 (with VASP's single points, to correct its pressure), 6 runs (97 to 100 atoms): 6,326 to 11,762 s each on 4 vCPUs (AMD EPYC).", "r²SCAN+rVV10 relaxation in VASP, 6 runs (97 to 100 atoms): 692 to 2,084 s each on 16 vCPUs (AMD EPYC, Intel Xeon).", "r²SCAN response to a field in VASP, 4 runs (97 to 100 atoms): 1,432 to 4,584 s each on 16 vCPUs (AMD EPYC, Intel Xeon).", "r²SCAN+rVV10 force constants in VASP, 4 runs (97 to 100 atoms): 933 to 1,556 s each on 16 vCPUs (AMD EPYC, Intel Xeon).", "r²SCAN+rVV10 elastic constants in VASP, 6 runs (97 to 100 atoms): 1,737 to 3,164 s each on 16 vCPUs (AMD EPYC, Intel Xeon).", "HSE06 levels in VASP, 4 runs (97 to 100 atoms): 285 to 383 s each on 16 vCPUs (AMD EPYC, Intel Xeon).", "r²SCAN optical spectrum in VASP, 4 runs (97 to 100 atoms): 678 to 1,338 s each on 16 vCPUs (AMD EPYC).", "r²SCAN response to a field in VASP (again, by damped steps, as the Born charges had missed their sum rule) (100 atoms): 8,829 s on 16 vCPUs (Intel Xeon)."]}